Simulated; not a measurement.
{"material": "amorphous SiO₂/largely crystalline HfO₂ with an oxide layer of 50% Ag and 50% Sn", "family": "dipole layers between amorphous silica and largely crystalline hafnia", "design": {"dopant": "Ag", "codopant": "Sn", "share": 50}, "added_cations_1e14_per_cm2": {"Ag": 3.63, "Sn": 3.63}, "method": "Learned potentials made this structure. NEP89 quenched the two films, and PET-MAD relaxed them, and then, with every mass set to 25 u, melted the middle of the stack at 5000 K, held it at 3200 K for 4.5 ps, cooled it to 1400 K in 9 ps and then to 100 K, and relaxed it. r²SCAN at 500 eV (PAW, Γ point, dipole correction) then relaxed it for up to 12 steps, towards 0.12 eV/Å. Atoms tagged 0 stayed where the potentials put them, and those tagged 2 moved as one body. The undoped stacks' and crystalline oxides' values were calculated beforehand in the DFT code, with the same PAW files. A threshold shift is the vacuum step of a blank, which is the same stack with a layer of HfO₂, less this stack's.", "check_against_measurements": "This method missed its check: for six elements, differences between mean shifts were 0.32 V off, where 0.25 was allowed and predicting no change gives 0.44. That supports a large change's direction, and not its size. The other quantities are unchecked. No measured shift was compared for Ag. No measured shift was compared for Sn.", "limits": "There is no silicon channel, gate metal or fixed charge, and the layer was put at the interface by hand. The potentials have no explicit long-range electrostatics. PET-MAD's energies favour large dipoles more than r²SCAN's do, so it probably exaggerates differences between layers. The slab's free faces can set its gap. The melt's height is fixed by an assumed volume for each oxide, which the added thickness mostly repeats.", "note": "This is one small glass. Its step scatters from glass to glass by 0.6 to 1.2 V, depending on the layer, so only the mean of many is a prediction. A state's shares are as the DFT code divides it among the atoms, and another division would give other shares.", "zero_of_the_shifts": "The blank only adds HfO₂ to HfO₂, which should shift nothing, yet its vacuum step lies 0.26 ± 0.05 V from that of the stack with no layer, for an unknown cause. So the zero of these shifts is unsure by about that much, and those from the blank were mostly more negative than the measured ones.", "threshold_shift_of_all_cells_V": {"mean": -0.548, "standard_error": 0.089, "cells": 108, "mean_from_the_stack_with_no_layer": -0.274}, "r2SCAN": {"vacuum_step_hafnia_less_silica_eV": -2.401, "slab_gap_eV": 2.181, "highest_filled_state_shares": {"O": 0.4, "Si": 0.01, "Hf": 0.0, "Sn": 0.01, "Ag": 0.58}, "lowest_empty_state_shares": {"O": 0.49, "Si": 0.04, "Hf": 0.02, "Sn": 0.2, "Ag": 0.26}, "threshold_shift_V": 0.474, "largest_force_left_eV_per_angstrom": 0.119, "dopants": {"Ag": {"effective_coordination_number": 2.34, "oxygen_bond_angstrom": 2.258, "share_of_its_oxygens_on_Si": 0.43, "share_of_its_oxygens_on_Hf": 0.57}, "Sn": {"effective_coordination_number": 4.78, "oxygen_bond_angstrom": 2.015, "share_of_its_oxygens_on_Si": 0.76, "share_of_its_oxygens_on_Hf": 0.12}}, "Si_O_Si_bridges": 37, "oxygens_on_one_Si": 22, "O_O_bonds": 0}, "structure_from_the_learned_potentials": {"cell_angstrom": [10.5, 10.5, 29.0], "elements": "O O O O Si O O Si Si Si O O Si O O O O Si Si O O O O O Si Si O Si O O O O O Si Si Si O Si Si Si Si O O O O O O Si O O O O O O O O O O Si Si Si O O Si O O Si O O O Si O O O O O Hf O O Hf O O O O Hf O O O O O O O Hf O Hf O Hf O O Hf O O Hf Hf Hf Hf O Hf Hf O O Hf O O Hf O O O O O O Hf Hf O Hf O O O O O Hf Hf Hf O O Hf O Hf O O Hf O O O O Sn Sn Ag O Ag O Ag Ag O Sn O O O O Sn O O", "tags": "101101000001100010010001011001010111111110001101100101011110111010010001211112222122122111112211122211121112211212122121211121121212222212211222111111111111111111", "positions_angstrom": [[4.153, 0.191, 13.554], [8.428, 9.501, 7.452], [1.511, 2.514, 9.395], [2.593, 0.334, 16.716], [6.46, 1.243, 5.976], [6.673, 6.825, 11.498], [7.334, 5.438, 5.693], [0.918, 10.482, 6.49], [5.293, 10.36, 8.221], [8.407, 6.592, 6.151], [3.147, 2.494, 6.059], [9.25, 0.915, 16.286], [7.296, 8.299, 11.313], [2.041, 4.934, 6.029], [6.105, 4.55, 7.943], [6.341, 0.931, 7.568], [5.056, 10.446, 9.806], [0.314, 2.493, 8.303], [7.405, 8.448, 8.148], [1.167, 10.475, 10.086], [0.814, 1.424, 7.212], [8.409, 8.034, 5.321], [5.873, 8.886, 7.759], [4.809, 5.465, 9.924], [0.693, 5.272, 6.897], [6.758, 2.64, 16.74], [5.96, 1.858, 12.215], [3.574, 0.929, 6.104], [9.287, 2.164, 8.696], [5.362, 2.936, 9.952], [3.861, 0.274, 7.58], [5.385, 2.474, 17.659], [2.281, 0.068, 5.592], [1.218, 9.132, 9.249], [1.581, 9.544, 16.653], [2.59, 6.352, 12.235], [7.998, 9.821, 14.496], [1.491, 6.858, 9.554], [8.994, 1.984, 10.344], [10.495, 6.167, 15.709], [8.198, 0.82, 15.087], [7.872, 6.982, 7.643], [10.147, 10.115, 5.541], [5.003, 0.852, 5.306], [8.695, 8.418, 12.155], [2.548, 8.134, 9.373], [0.218, 3.897, 7.562], [6.346, 3.093, 11.277], [2.792, 1.415, 11.508], [9.927, 5.966, 6.126], [1.153, 6.205, 8.124], [10.478, 10.147, 12.927], [7.592, 0.254, 5.315], [8.529, 1.67, 13.732], [3.555, 4.084, 8.07], [8.338, 0.567, 10.708], [1.16, 9.088, 15.193], [7.916, 3.14, 10.824], [1.424, 1.481, 10.651], [6.264, 4.364, 6.311], [5.38, 5.888, 11.369], [0.244, 7.923, 9.844], [1.925, 5.895, 10.794], [4.898, 4.13, 8.983], [10.432, 2.01, 11.201], [6.743, 2.852, 5.861], [3.355, 4.049, 6.444], [5.92, 4.486, 12.055], [0.94, 9.397, 7.694], [4.732, 4.597, 5.756], [8.635, 9.6, 5.843], [7.522, 8.5, 9.741], [4.313, 9.485, 21.879], [5.074, 9.507, 17.924], [8.088, 9.519, 18.146], [5.538, 4.126, 19.75], [9.117, 4.182, 17.938], [7.082, 0.739, 23.638], [1.784, 9.484, 21.673], [0.542, 2.486, 23.261], [7.082, 7.742, 23.65], [8.279, 6.089, 18.204], [7.082, 4.234, 23.645], [4.639, 4.24, 23.687], [4.039, 0.77, 18.143], [4.639, 7.734, 23.69], [4.318, 2.488, 21.874], [8.075, 7.765, 20.096], [8.185, 0.806, 20.036], [3.999, 4.046, 16.07], [2.812, 4.317, 20.048], [6.741, 1.45, 15.676], [5.787, 2.486, 23.267], [9.561, 9.485, 21.882], [4.111, 4.253, 18.226], [2.887, 5.899, 18.024], [6.701, 2.467, 19.714], [4.64, 0.738, 23.69], [7.033, 5.994, 21.689], [5.786, 9.485, 23.271], [4.322, 7.235, 15.914], [2.401, 8.592, 17.736], [9.424, 0.754, 18.287], [0.537, 5.986, 23.263], [1.316, 2.712, 19.523], [1.567, 9.443, 19.575], [0.497, 0.756, 19.748], [3.199, 7.736, 22.158], [5.782, 5.987, 23.271], [0.307, 4.652, 19.214], [0.297, 9.722, 17.769], [8.446, 7.738, 22.172], [2.862, 2.54, 18.296], [7.032, 9.487, 21.686], [6.763, 5.955, 19.563], [4.316, 5.988, 21.871], [9.894, 4.24, 23.692], [8.116, 4.153, 19.939], [1.835, 7.739, 23.637], [5.602, 0.79, 19.667], [9.562, 5.99, 21.878], [1.67, 6.078, 19.607], [6.629, 9.492, 19.561], [3.056, 0.346, 19.825], [3.202, 4.237, 22.155], [2.963, 7.767, 20.015], [7.847, 2.327, 17.991], [1.789, 2.488, 21.673], [5.631, 7.717, 19.628], [1.836, 4.233, 23.63], [4.25, 7.583, 18.034], [3.204, 0.736, 22.156], [8.45, 4.238, 22.17], [9.895, 0.738, 23.69], [9.565, 2.49, 21.878], [0.541, 9.484, 23.262], [0.348, 7.708, 19.623], [8.452, 0.737, 22.167], [1.835, 0.734, 23.626], [7.306, 4.088, 16.406], [9.263, 7.88, 18.383], [1.786, 5.992, 21.677], [9.893, 7.734, 23.694], [7.038, 2.492, 21.684], [10.366, 2.55, 18.121], [4.752, 0.382, 11.679], [3.342, 5.659, 15.188], [7.876, 5.153, 14.477], [2.762, 5.16, 13.344], [4.198, 2.16, 14.681], [9.826, 6.609, 14.258], [1.891, 0.573, 13.688], [4.425, 8.931, 14.642], [10.099, 7.328, 16.738], [8.477, 10.478, 12.596], [5.425, 5.866, 17.992], [1.767, 7.623, 12.778], [9.913, 4.756, 16.215], [6.414, 9.513, 12.008], [0.076, 8.317, 13.547], [4.181, 6.748, 12.05], [1.567, 6.172, 15.646]]}, "structure_after_r2SCAN": {"cell_angstrom": [10.5, 10.5, 29.0], "elements": "O O O O Si O O Si Si Si O O Si O O O O Si Si O O O O O Si Si O Si O O O O O Si Si Si O Si Si Si Si O O O O O O Si O O O O O O O O O O Si Si Si O O Si O O Si O O O Si O O O O O Hf O O Hf O O O O Hf O O O O O O O Hf O Hf O Hf O O Hf O O Hf Hf Hf Hf O Hf Hf O O Hf O O Hf O O O O O O Hf Hf O Hf O O O O O Hf Hf Hf O O Hf O Hf O O Hf O O O O Sn Sn Ag O Ag O Ag Ag O Sn O O O O Sn O O", "tags": "101101000001100010010001011001010111111110001101100101011110111010010001211112222122122111112211122211121112211212122121211121121212222212211222111111111111111111", "positions_angstrom": [[3.971, -0.123, 13.478], [8.428, 9.501, 7.452], [1.482, 2.509, 9.421], [1.807, -0.244, 16.738], [6.46, 1.243, 5.976], [6.315, 6.826, 11.531], [7.334, 5.438, 5.693], [0.918, 10.482, 6.49], [5.293, 10.36, 8.221], [8.407, 6.592, 6.151], [3.147, 2.494, 6.059], [8.654, 0.39, 16.342], [7.119, 8.171, 11.278], [2.041, 4.934, 6.029], [6.105, 4.55, 7.943], [6.341, 0.931, 7.568], [5.04, 10.41, 9.802], [0.314, 2.493, 8.303], [7.405, 8.448, 8.148], [1.131, 10.457, 10.113], [0.814, 1.424, 7.212], [8.409, 8.034, 5.321], [5.873, 8.886, 7.759], [4.679, 5.398, 9.973], [0.693, 5.272, 6.897], [5.996, 1.911, 16.693], [5.856, 1.768, 12.183], [3.574, 0.929, 6.104], [9.287, 2.164, 8.696], [5.366, 2.891, 9.893], [3.861, 0.274, 7.58], [4.553, 1.769, 17.486], [2.281, 0.068, 5.592], [1.169, 9.121, 9.255], [0.812, 8.968, 16.685], [2.251, 6.098, 12.27], [7.798, 9.378, 14.323], [1.397, 6.846, 9.563], [8.986, 1.929, 10.34], [9.697, 5.627, 15.574], [7.711, 0.295, 15.074], [7.872, 6.982, 7.643], [10.147, 10.115, 5.541], [5.003, 0.852, 5.306], [8.553, 8.167, 12.058], [2.48, 8.109, 9.458], [0.218, 3.897, 7.562], [6.277, 3.0, 11.252], [2.781, 1.399, 11.502], [9.927, 5.966, 6.126], [1.153, 6.205, 8.124], [10.269, 9.823, 12.985], [7.592, 0.254, 5.315], [8.13, 1.324, 13.846], [3.555, 4.084, 8.07], [8.367, 0.483, 10.669], [0.473, 8.41, 15.263], [7.878, 3.031, 10.893], [1.402, 1.467, 10.664], [6.264, 4.364, 6.311], [5.152, 5.746, 11.466], [0.154, 7.926, 9.802], [1.714, 5.791, 10.753], [4.898, 4.13, 8.983], [10.404, 1.97, 11.232], [6.743, 2.852, 5.861], [3.355, 4.049, 6.444], [5.838, 4.37, 12.059], [0.94, 9.397, 7.694], [4.732, 4.597, 5.756], [8.635, 9.6, 5.843], [7.451, 8.398, 9.739], [3.432, 8.869, 21.871], [4.303, 8.925, 17.929], [7.297, 8.923, 18.124], [4.695, 3.478, 19.651], [8.259, 3.588, 17.775], [6.201, 0.123, 23.631], [0.903, 8.867, 21.665], [-0.339, 1.869, 23.253], [6.201, 7.125, 23.642], [7.477, 5.465, 18.188], [6.201, 3.618, 23.637], [3.758, 3.623, 23.679], [3.225, 0.174, 18.152], [3.758, 7.117, 23.682], [3.436, 1.871, 21.866], [7.252, 7.154, 20.065], [7.341, 0.163, 20.056], [3.216, 3.571, 16.022], [1.951, 3.71, 20.049], [6.175, 0.764, 15.582], [4.906, 1.87, 23.26], [8.68, 8.869, 21.874], [3.304, 3.664, 18.131], [2.126, 5.324, 18.052], [5.889, 1.862, 19.699], [3.759, 0.122, 23.682], [6.152, 5.378, 21.682], [4.905, 8.869, 23.263], [3.477, 6.815, 15.926], [1.622, 8.024, 17.782], [8.639, 0.152, 18.324], [-0.344, 5.37, 23.256], [0.493, 2.153, 19.494], [0.745, 8.834, 19.579], [-0.319, 0.174, 19.744], [2.318, 7.12, 22.15], [4.9, 5.37, 23.263], [-0.507, 4.11, 19.091], [-0.493, 9.111, 17.772], [7.565, 7.121, 22.164], [2.061, 1.959, 18.289], [6.151, 8.871, 21.678], [5.955, 5.349, 19.532], [3.435, 5.372, 21.863], [9.013, 3.623, 23.684], [7.27, 3.539, 19.915], [0.954, 7.123, 23.629], [4.772, 0.206, 19.669], [8.681, 5.373, 21.87], [0.843, 5.47, 19.591], [5.822, 8.904, 19.537], [2.225, -0.255, 19.84], [2.321, 3.621, 22.148], [2.122, 7.168, 20.033], [7.016, 1.614, 17.992], [0.908, 1.872, 21.665], [4.816, 7.122, 19.643], [0.954, 3.617, 23.622], [3.46, 7.012, 18.055], [2.323, 0.12, 22.148], [7.569, 3.622, 22.162], [9.014, 0.121, 23.682], [8.684, 1.873, 21.87], [-0.34, 8.867, 23.255], [-0.478, 7.097, 19.562], [7.571, 0.121, 22.16], [0.954, 0.118, 23.619], [6.532, 3.38, 16.414], [8.451, 7.262, 18.314], [0.905, 5.376, 21.669], [9.012, 7.118, 23.686], [6.156, 1.876, 21.676], [9.509, 1.99, 18.158], [4.65, 0.305, 11.662], [2.548, 5.226, 15.204], [7.706, 3.519, 14.127], [2.201, 4.832, 13.301], [3.51, 1.812, 14.618], [9.349, 6.152, 14.07], [1.789, -0.182, 13.366], [3.804, 8.53, 14.61], [9.2, 6.742, 16.622], [8.353, 10.287, 12.516], [4.643, 5.296, 17.962], [1.414, 7.345, 12.857], [8.982, 4.225, 16.019], [6.383, 9.492, 11.944], [-0.418, 7.91, 13.505], [3.877, 6.396, 12.239], [0.749, 5.385, 15.797]]}, "run_times": ["melt and quench of 2 cells with the learned potential PET-MAD, 64 runs (162 atoms): 2,588 to 4,811 s each on 4 vCPUs (AMD EPYC, Intel Xeon).", "r²SCAN relaxation, 127 runs (162 atoms): 123 to 1,212 s each on 16 vCPUs (AMD EPYC, Intel Xeon).", "HSE06 single point, 3 runs (162 atoms): 427 to 565 s each on 16 vCPUs (AMD EPYC)."]}